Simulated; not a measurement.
{"formula": "Mg2Sn", "space_group": "Fm-3m", "property": "phonon spectrum", "method": {"name": "harmonic phonons by finite displacements in r²SCAN", "program": "The DFT code for the forces and phonopy 4.13 for the interpolation, with our own scripts for the force constants and sums", "known_error": "In our tests of r²SCAN on insulators without moments, the highest optical frequency at Γ, without any longitudinal shift, was typically 1.3% from the measured one (91 crystals) and the entropy at 298 K 1.2% (62), with nine in ten within about 6 and 4%, but one soft polar mode was 30% too low."}, "notes": ["The force constants are from frozen waves at 8 distinct wavevectors, on a superlattice that is at least 19 Å across.", "The sums over the modes are given whether or not the crystal survives to each temperature, and leave out anharmonicity and thermal expansion.", "An instability between the calculated wavevectors could be missed, as could a weak one to a uniform strain.", "The Debye temperature is that of a Debye spectrum with the same mean frequency, and can lie far from the usual one, which rests on the sound waves.", "The dispersion's lines are in the reciprocal axes of the conventional cell, and run from Γ up to the wave that doubles the primitive cell. A point with * is interpolated, which is least sure for the lowest branches, and can make a real mode imaginary. Without the LO–TO splitting, its longitudinal modes may be too low at ζ = 0, and any interpolated point is less sure.", "The values leave out spin–orbit coupling.", "The remaining notes are on the crystal's structure and ground state.", "With spin–orbit coupling a gap in r²SCAN is usually too narrow, so it needn't be nearer the real one than the gap without."], "caution": "Some of these results are doubtful; see the notes after them.", "structure": {"cell": {"a": 6.76}, "sites": [["Mg", "8c", 0.25, 0.25, 0.25], ["Sn", "4a", 0, 0, 0]], "relaxed_in": "r²SCAN", "starting_structure": "a measured one from the Crystallography Open Database"}, "values": {"has_imaginary_modes": false, "highest_frequency_cm-1": 297, "optical_frequencies_at_gamma_cm-1": [194, 194, 194, 224, 224, 224], "frequencies_at_zone_boundary_cm-1": {"L": [56, 56, 121, 200, 200, 201, 209, 209, 262], "X": [78, 78, 129, 158, 158, 158, 229, 229, 297]}, "dispersion_cm-1": {"(ζ, 0, 0)": {"ζ = 0": [0, 0, 0, 194, 194, 194, 224, 224, 224], "ζ = 1/4*": [37, 37, 59, 186, 186, 217, 220, 227, 227], "ζ = 1/2": [62, 62, 101, 175, 175, 195, 224, 224, 261], "ζ = 3/4*": [74, 74, 123, 163, 163, 169, 225, 225, 287], "ζ = 1": [78, 78, 129, 158, 158, 158, 229, 229, 297]}, "(ζ, ζ, 0)": {"ζ = 0": [0, 0, 0, 194, 194, 194, 224, 224, 224], "ζ = 1/4*": [45, 52, 79, 181, 203, 203, 208, 228, 244], "ζ = 1/2": [71, 86, 112, 168, 185, 203, 207, 214, 255], "ζ = 3/4*": [79, 105, 109, 160, 168, 177, 220, 225, 268], "ζ = 1": [78, 78, 129, 158, 158, 158, 229, 229, 297]}, "(ζ, ζ, ζ)": {"ζ = 0": [0, 0, 0, 194, 194, 194, 224, 224, 224], "ζ = 1/8*": [30, 30, 56, 194, 194, 196, 221, 221, 236], "ζ = 1/4": [48, 48, 98, 193, 196, 196, 214, 214, 259], "ζ = 3/8*": [55, 55, 118, 195, 198, 198, 210, 210, 265], "ζ = 1/2": [56, 56, 121, 200, 200, 201, 209, 209, 262]}}, "density_of_states": {"bin_width_cm-1": 20, "percent_of_modes": [0, 1, 3, 10, 9, 10, 1, 2, 15, 13, 13, 12, 7, 3, 1]}, "mean_frequency_cm-1": 167, "mean_frequency_by_element_cm-1": {"Mg": 196, "Sn": 108}, "debye_temperature_of_the_mean_frequency_K": 319, "widest_gap_cm-1": 25, "branch_groups": [{"branches": 3, "range_cm-1": [0, 129], "kinetic_energy_percent": {"Sn": 83, "Mg": 17}}, {"branches": 6, "range_cm-1": [154, 297], "kinetic_energy_percent": {"Mg": 91}}], "zero_point_energy_meV_per_atom": 31.0, "vibrational_free_energy_meV_per_atom": {"50 K": 30, "100 K": 27, "200 K": 8, "298 K": -22, "600 K": -156, "1000 K": -393}, "vibrational_entropy_J_per_K_mol_atoms": {"50 K": 3.4, "100 K": 11.1, "200 K": 24.4, "298 K": 33.5, "600 K": 50.4, "1000 K": 63.0}, "isochoric_heat_capacity_J_per_K_mol_atoms": {"50 K": 6.9, "100 K": 15.7, "200 K": 21.9, "298 K": 23.5, "600 K": 24.6, "1000 K": 24.8}, "isochoric_specific_heat_at_298_K_J_per_g_K": 0.421, "mean_on_site_force_constant_N_per_m": {"Mg": 58, "Sn": 100}, "rms_displacement_along_one_axis_at_298_K_Å": {"Mg": 0.112, "Sn": 0.095}, "rms_displacement_along_one_axis_at_0_K_Å": {"Mg": 0.063, "Sn": 0.04}}, "measured": ["The measured highest Raman-active phonon that isn't an LO mode is 221 cm⁻¹, at room temperature, by Raman scattering, on a polycrystal (Yasseri et al., Physica Status Solidi (RRL) – Rapid Research Letters, 2020).", "A measured frequency includes anharmonicity, which a harmonic one leaves out, and a mode that the measurement doesn't see can lie higher.", "Measured: Debye temperature 340 K (from elastic constants, from measured elastic constants).", "Measured: Debye temperature 240 K (300 K).", "Measured: heat capacity 72.5 J/(mol K) (300 K).", "Measured: standard entropy 33.83 J/(K·mol of atoms) (298 K).", "Measured: standard entropy 24.25 cal/(mol K) (298 K).", "Measured: standard entropy 24.25 cal/(mol K), or 33.82 J/(K·mol of atoms) (298 K)."], "ground_state": {"method": "r²SCAN", "program": "dft", "energy_above_hull_meV_per_atom": 0, "magnetic_order": "none"}, "notes_on_the_results": {"notes": ["With so small a gap the electrons are smeared by 0.15 eV, as a metal's are, which can put some of them across it.", "The band gap in r²SCAN is too small for Born charges, so the LO–TO splitting is left out near Γ, and the top of each band of modes may be too low. So may the highest frequency, and any gap between the bands may be too wide or not be real.", "The zone's boundary is listed only where a wave doubles the cell. The softest mode there has 79% of its kinetic energy on Sn and 21% on Mg, and moves the atoms mostly across the wavevector. Sn moves furthest.", "The remaining notes are on the crystal's structure and ground state.", "In r²SCAN, a gap as narrow as this crystal's is often half the real one, or less."]}, "run_times": {"this_property": ["r²SCAN single point (3 atoms, 12×12×12 k-mesh): 9 s on 4 vCPUs (AMD EPYC).", "r²SCAN single point, 14 runs: from 14 s (3 atoms, 12×12×12 k-mesh) to 63 s (12 atoms, 432 k-points) on 16 vCPUs (AMD EPYC), summing to 7.7 min.", "phonopy, phonon spectrum and thermal properties from given force constants (3 atoms): 2 s on 4 vCPUs (Intel Xeon).", "phonopy, phonon density of states from given force constants (3 atoms): 2 s on 4 vCPUs (Intel Xeon).", "phonopy, phonon dispersion from given force constants (3 atoms): 2 s on 4 vCPUs (Intel Xeon).", "Together these used 2.1 vCPU-hours."]}}